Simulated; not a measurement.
{"material": "LaGa₂ on Ge(111)", "family": "metallic compounds on silicon and germanium", "design": {"semiconductor": "Ge", "face": "(111)", "contact": "LaGa2"}, "name": "LaGa₂ on Ge(111)", "semiconductor": "Ge", "semiconductor_face": "(111)", "contact": "LaGa2", "contact_structure": "relaxed from COD 8101139", "contact_space_group": "P6/mmm", "spin": "none, so any magnetic order is left out", "terminating_element": null, "segregated_element": null, "method": "Periodic cells of alternating semiconductor and contact, each with two interfaces and its own orientation of the contact, which takes the strain. The learned potential PET-MAD chose each cell's endings and arrangement. Our DFT code then relaxed all but the semiconductor's middle in r²SCAN (PAW, 480 eV). A barrier joins r²SCAN's Fermi level to the bulk's HSE06 band edges through the electrostatic potential in that middle, with spin–orbit coupling in the valence edge. It and the interface energy are means of the cell's two interfaces. The interface energy is against the bulk semiconductor and the strained contact, whose strain energy is the learned potential's, at the chemical potentials given, which are in the middle of any range that is left free, and against the pure element for any added atoms. That with no reservoir has each cell at the potentials that favour it least, of those that the two crystals allow. A relaxation has settled once its forces are under 0.12 eV/Å and the next step promises under 0.03 eV, or once they are under 0.35 eV/Å and two steps have gained under 0.03 eV.", "check_against_measurements": {"summary": "This method failed its comparison with measurements on such contacts. Against published barriers of 12 compound contacts on Si and Ge, half of them sputtered nitrides and most with one reading, it was 0.30 eV off (root mean square). The difference between two contacts was 0.36 eV off, which is worse than the 0.26 eV of predicting none, and had the right sign in only 7 of 18 pairs that differ by 0.2 eV or more. Three of the nitrides, including the worst miss, had an amorphous layer at the interface, which the calculation lacks, but it fails without them too. SiGe and interface energies are unchecked. So these values are this method's, and aren't known to be a real contact's.", "properties": {}}, "known_limit": "In the comparison with measurements, six of the seven contacts on Ge whose electron barriers were calculated under 0.35 eV measure 0.49 to 0.60 eV. So a low calculated electron barrier on Ge, or a high one for holes, is probably not a real contact's.", "notes": ["every interface is clean and at 0 K; the search lets the outer 3 to 4 Å of each crystal mix, which for a reactive metal can take up most or all of the contact, as that may be only 11 Å thick", "the search is short and can miss the lowest arrangement, and the barriers have no image lowering or band bending", "the k-mesh is shifted to leave out the zone's centre, so states at a band's very edge aren't sampled; a negative barrier means that the Fermi level lies in the band, and its size is rough", "VASP supplied the band edges' small steps from the k-mesh to the true extrema, and the spin–orbit shift"], "caution": "Some of these results are doubtful; see the notes after them.", "electron_barrier_eV": 0.36, "hole_barrier_eV": 0.29, "hse06_band_gap_eV": 0.65, "interface_energy_J_per_m2": 0.05, "interface_energy_with_no_reservoir_J_per_m2": 0.86, "values_are": "means over the cells", "cells_without_a_result": 0, "barrier_standard_error_eV": 0.1, "barrier_standard_error_is": "from the 0.14 eV by which such a contact's cells usually scatter", "chemical_potentials_against_the_elements_eV": {"Ge": 0.0, "La": -1.23, "Ga": -0.62}, "cells": [{"contact_face": "(0001)", "contact_strains_percent": [-6.6, -6.6], "area_angstrom2": 41.8, "formula": "Ga18Ge48La12", "electron_barrier_eV": 0.38, "hole_barrier_eV": 0.27, "interface_energy_J_per_m2": -0.12, "k_mesh": [4, 4, 1], "largest_force_eV_per_angstrom": 0.088, "relaxation_settled": true, "thickest_mixed_layer_angstrom": 0.0, "contact_atoms": 30, "contact_atoms_over_3.6_angstrom_from_the_semiconductors": 24, "structure_from_the_learned_potential": {"lattice_angstrom": [[0.0, 6.951, 0.0], [-6.02, -3.476, 0.0], [1.984, 3.484, 42.59]], "species": ["Ga", "Ga", "Ga", "Ga", "Ga", "Ga", "La", "La", "La", "Ge", "Ge", "Ge", "Ge", "Ge", "Ge", "Ge", "Ge", "Ge", "Ge", "Ge", "Ge", "Ge", "Ge", "Ge", "Ge", "Ge", "Ge", "Ge", "Ge", "Ge", "Ge", "Ge", "Ge", "Ge", "Ge", "Ge", "Ge", "Ge", "Ge", "Ge", "Ge", "Ge", "Ge", "Ge", "Ge", "Ge", "Ge", "Ge", "Ge", "Ge", "Ge", "Ge", "Ge", "Ge", "Ge", "Ge", "Ge", "La", "La", "La", "Ga", "Ga", "Ga", "Ga", "Ga", "Ga", "La", "La", "La", "Ga", "Ga", "Ga", "Ga", "Ga", "Ga", "La", "La", "La"], "cartesian_positions_angstrom": [[-4.005, 2.312, -16.767], [-1.999, 5.788, -16.767], [-6.012, -1.164, -16.767], [-4.005, 4.63, -16.412], [-6.012, 1.154, -16.412], [-1.998, 1.154, -16.412], [-6.006, 3.475, -14.3], [-1.992, 3.475, -14.3], [-3.999, -0.0, -14.3], [-6.004, -1.161, -12.033], [-1.991, 5.791, -12.033], [-3.997, 2.315, -12.033], [-6.004, 3.474, -11.056], [-1.99, 3.475, -11.056], [-3.997, -0.0, -11.056], [-6.013, 3.477, -8.614], [-2.0, 3.474, -8.614], [-4.009, -0.001, -8.614], [-4.006, 4.633, -7.787], [-2.002, 1.156, -7.788], [-6.015, 1.16, -7.788], [-2.007, 1.158, -5.325], [-4.013, -2.317, -5.325], [0.0, 4.634, -5.325], [0.0, 2.317, -4.506], [-2.007, 5.793, -4.506], [-4.013, 2.317, -4.506], [0.0, 2.317, -2.048], [-2.007, -1.158, -2.048], [-4.013, 2.317, -2.048], [-4.013, 0.0, -1.229], [0.0, 6.951, -1.229], [-2.007, 3.476, -1.229], [-4.013, 0.0, 1.229], [0.0, 0.0, 1.229], [-2.007, 3.476, 1.229], [-2.007, 1.158, 2.048], [-4.013, 4.634, 2.048], [0.0, 4.634, 2.048], [-2.007, 1.158, 4.506], [-4.013, -2.317, 4.506], [0.0, 4.634, 4.506], [0.0, 2.317, 5.325], [-2.007, 5.793, 5.325], [-4.013, 2.317, 5.325], [-2.012, 5.792, 7.789], [-6.025, -1.156, 7.789], [-4.021, 2.318, 7.789], [-6.028, 3.478, 8.618], [-2.015, 3.475, 8.618], [-4.019, 0.001, 8.618], [-6.032, 3.473, 11.063], [-2.018, 3.473, 11.063], [-4.025, -0.003, 11.062], [-2.018, 1.154, 12.034], [-6.032, 1.154, 12.035], [-4.025, 4.63, 12.034], [-6.033, 3.471, 14.302], [-2.019, 3.471, 14.302], [-4.026, -0.004, 14.302], [-0.016, 2.313, 16.413], [-2.022, 5.789, 16.413], [-4.029, 2.313, 16.413], [-0.015, 4.63, 16.771], [-4.029, 4.63, 16.771], [-2.022, 1.155, 16.771], [-2.015, 3.476, 18.945], [-4.022, 0.0, 18.945], [-6.028, 3.476, 18.945], [-2.021, 1.159, 21.472], [-4.028, 4.634, 21.472], [-0.014, 4.634, 21.472], [-0.015, 2.317, 21.122], [-2.021, 5.792, 21.122], [-4.028, 2.317, 21.122], [-2.015, 3.479, 23.645], [-4.021, 0.004, 23.645], [-6.028, 3.479, 23.645]]}, "structure_relaxed_in_r2scan": {"lattice_angstrom": [[0.0, 6.951, 0.0], [-6.02, -3.476, 0.0], [1.984, 3.478, 42.574]], "species": ["Ga", "Ga", "Ga", "Ga", "Ga", "Ga", "La", "La", "La", "Ge", "Ge", "Ge", "Ge", "Ge", "Ge", "Ge", "Ge", "Ge", "Ge", "Ge", "Ge", "Ge", "Ge", "Ge", "Ge", "Ge", "Ge", "Ge", "Ge", "Ge", "Ge", "Ge", "Ge", "Ge", "Ge", "Ge", "Ge", "Ge", "Ge", "Ge", "Ge", "Ge", "Ge", "Ge", "Ge", "Ge", "Ge", "Ge", "Ge", "Ge", "Ge", "Ge", "Ge", "Ge", "Ge", "Ge", "Ge", "La", "La", "La", "Ga", "Ga", "Ga", "Ga", "Ga", "Ga", "La", "La", "La", "Ga", "Ga", "Ga", "Ga", "Ga", "Ga", "La", "La", "La"], "cartesian_positions_angstrom": [[-4.001, 2.312, -16.754], [-1.994, 5.788, -16.754], [-6.007, -1.164, -16.754], [-4.003, 4.63, -16.378], [-6.009, 1.154, -16.378], [-1.996, 1.154, -16.378], [-6.012, 3.473, -14.278], [-1.999, 3.473, -14.278], [-4.005, -0.002, -14.278], [-6.025, -1.154, -12.003], [-2.012, 5.798, -12.003], [-4.019, 2.322, -12.003], [-6.019, 3.476, -11.034], [-2.005, 3.476, -11.034], [-4.012, 0.0, -11.034], [-6.023, 3.478, -8.59], [-2.01, 3.479, -8.59], [-4.016, 0.003, -8.59], [-4.008, 4.632, -7.784], [-2.0, 1.157, -7.784], [-6.014, 1.156, -7.784], [-2.007, 1.158, -5.325], [-4.013, -2.317, -5.325], [0.0, 4.634, -5.325], [0.0, 2.317, -4.506], [-2.007, 5.793, -4.506], [-4.013, 2.317, -4.506], [0.0, 2.317, -2.048], [-2.007, -1.158, -2.048], [-4.013, 2.317, -2.048], [-4.013, 0.0, -1.229], [0.0, 6.951, -1.229], [-2.007, 3.476, -1.229], [-4.013, 0.0, 1.229], [0.0, 0.0, 1.229], [-2.007, 3.476, 1.229], [-2.007, 1.158, 2.048], [-4.013, 4.634, 2.048], [0.0, 4.634, 2.048], [-2.007, 1.158, 4.506], [-4.013, -2.317, 4.506], [0.0, 4.634, 4.506], [0.0, 2.317, 5.325], [-2.007, 5.793, 5.325], [-4.013, 2.317, 5.325], [-2.013, 5.795, 7.785], [-6.026, -1.157, 7.785], [-4.019, 2.319, 7.785], [-6.018, 3.472, 8.591], [-2.004, 3.472, 8.591], [-4.011, -0.003, 8.591], [-6.022, 3.472, 11.037], [-2.009, 3.473, 11.037], [-4.015, -0.003, 11.037], [-2.002, 1.151, 12.007], [-6.015, 1.151, 12.007], [-4.008, 4.627, 12.007], [-6.029, 3.475, 14.282], [-2.016, 3.475, 14.282], [-4.023, -0.0, 14.282], [-0.012, 2.318, 16.381], [-2.019, 5.794, 16.381], [-4.026, 2.318, 16.381], [-0.014, 4.637, 16.76], [-4.028, 4.637, 16.76], [-2.021, 1.161, 16.76], [-2.021, 3.478, 18.926], [-4.027, 0.002, 18.926], [-6.034, 3.478, 18.926], [-2.022, 1.161, 21.121], [-4.028, 4.636, 21.121], [-0.015, 4.636, 21.121], [-0.008, 2.315, 21.455], [-2.015, 5.791, 21.455], [-4.021, 2.315, 21.455], [-2.015, 3.474, 23.65], [-4.022, -0.002, 23.65], [-6.029, 3.474, 23.65]]}}, {"contact_face": "(0001)", "contact_strains_percent": [-6.6, -6.6], "area_angstrom2": 97.6, "formula": "Ga42Ge108La30", "electron_barrier_eV": 0.34, "hole_barrier_eV": 0.31, "interface_energy_J_per_m2": 0.22, "k_mesh": [4, 4, 1], "largest_force_eV_per_angstrom": 0.086, "relaxation_settled": true, "thickest_mixed_layer_angstrom": 1.6, "contact_atoms": 72, "contact_atoms_over_3.6_angstrom_from_the_semiconductors": 56, "structure_from_the_learned_potential": {"lattice_angstrom": [[-2.007, 10.427, 0.0], [-8.027, -6.951, 0.0], [-3.286, -2.544, 41.969]], "species": ["Ga", "Ga", "Ga", "Ga", "Ga", "Ga", "Ga", "Ga", "Ga", "Ga", "Ga", "Ga", "Ga", "Ga", "La", "La", "La", "La", "La", "La", "La", "Ge", "Ge", "Ge", "Ge", "Ge", "Ge", "Ge", "Ge", "Ge", "Ge", "Ge", "Ge", "La", "Ge", "Ge", "Ge", "Ge", "Ge", "Ge", "Ge", "Ge", "Ge", "Ge", "Ge", "Ge", "Ge", "Ge", "Ge", "Ge", "Ge", "Ge", "Ge", "Ge", "Ge", "Ge", "Ge", "Ge", "Ge", "Ge", "Ge", "Ge", "Ge", "Ge", "Ge", "Ge", "Ge", "Ge", "Ge", "Ge", "Ge", "Ge", "Ge", "Ge", "Ge", "Ge", "Ge", "Ge", "Ge", "Ge", "Ge", "Ge", "Ge", "Ge", "Ge", "Ge", "Ge", "Ge", "Ge", "Ge", "Ge", "Ge", "Ge", "Ge", "Ge", "Ge", "Ge", "Ge", "Ge", "Ge", "Ge", "Ge", "Ge", "Ge", "Ge", "Ge", "Ge", "Ge", "Ge", "Ge", "Ge", "Ge", "Ge", "Ge", "Ge", "Ge", "Ge", "Ge", "La", "Ge", "Ge", "Ge", "Ge", "Ge", "Ge", "Ge", "Ge", "Ge", "Ge", "Ge", "Ge", "La", "La", "La", "La", "La", "La", "La", "Ga", "Ga", "Ga", "Ga", "Ga", "Ga", "Ga", "Ga", "Ga", "Ga", "Ga", "Ga", "Ga", "Ga", "La", "La", "La", "La", "La", "La", "La", "Ga", "Ga", "Ga", "Ga", "Ga", "Ga", "Ga", "Ga", "Ga", "Ga", "Ga", "Ga", "Ga", "Ga", "La", "La", "La", "La", "La", "La", "La"], "cartesian_positions_angstrom": [[-8.213, -3.433, -16.516], [-4.482, -1.926, -16.511], [-3.906, 2.03, -16.495], [-7.07, 4.51, -16.414], [-0.771, -0.444, -16.416], [-7.634, 0.554, -16.363], [-3.324, 5.979, -16.33], [-1.905, 7.826, -16.33], [-5.622, 6.336, -16.334], [-6.784, -1.602, -16.184], [-6.194, 2.369, -16.167], [-7.36, -5.586, -16.144], [-3.065, -0.113, -16.11], [-2.462, 3.823, -16.096], [-5.886, -3.693, -14.171], [-4.161, 8.114, -14.079], [-9.062, -1.235, -14.04], [-8.522, 2.646, -14.037], [-4.807, 4.144, -14.03], [-5.354, 0.255, -14.007], [-1.582, 1.67, -13.942], [-8.156, -3.458, -12.141], [-4.442, -1.927, -12.115], [-5.674, 6.183, -12.049], [-1.906, 7.82, -11.953], [-3.921, 2.074, -11.907], [-6.331, 2.573, -11.418], [-0.615, -0.279, -11.37], [-7.6, 0.381, -11.103], [-2.356, 3.845, -11.043], [-3.152, -0.13, -11.021], [-3.462, 6.171, -11.025], [-6.601, -1.968, -11.0], [-8.178, 4.985, -10.76], [-6.035, 3.409, -8.819], [-0.078, -0.042, -8.751], [-6.035, -3.29, -8.678], [-3.952, 6.853, -8.645], [-3.907, -0.004, -8.628], [-8.006, 0.102, -8.629], [-2.017, 3.524, -8.593], [-3.944, -2.322, -7.812], [-8.045, 4.631, -7.792], [-5.967, 1.164, -7.798], [-2.017, 8.119, -7.794], [-4.07, 4.576, -7.777], [-1.968, 1.196, -7.778], [-8.046, -2.223, -7.77], [-8.027, -2.317, -5.325], [-2.007, 8.11, -5.325], [-6.02, 1.158, -5.325], [-8.027, 4.634, -5.325], [-2.007, 1.158, -5.325], [-4.013, 4.634, -5.325], [-4.013, -2.317, -5.325], [-6.02, -1.158, -4.506], [-8.027, 2.317, -4.506], [-4.013, 2.317, -4.506], [-6.02, 5.793, -4.506], [-8.027, -4.634, -4.506], [-2.007, 5.793, -4.506], [-2.007, -1.158, -4.506], [-6.02, -1.158, -2.048], [-8.027, 2.317, -2.048], [-4.013, 2.317, -2.048], [-6.02, 5.793, -2.048], [-8.027, -4.634, -2.048], [-2.007, 5.793, -2.048], [-2.007, -1.158, -2.048], [-4.013, 0.0, -1.229], [-6.02, 3.476, -1.229], [-2.007, 3.476, -1.229], [-4.013, 6.951, -1.229], [-6.02, -3.476, -1.229], [-8.027, 0.0, -1.229], [-2.007, 10.427, -1.229], [-4.013, 0.0, 1.229], [-6.02, 3.476, 1.229], [-2.007, 3.476, 1.229], [-4.013, 6.951, 1.229], [-6.02, -3.476, 1.229], [-8.027, 0.0, 1.229], [0.0, 0.0, 1.229], [-2.007, 1.158, 2.048], [-4.013, 4.634, 2.048], [-8.027, -2.317, 2.048], [-2.007, 8.11, 2.048], [-4.013, -2.317, 2.048], [-6.02, 1.158, 2.048], [-8.027, 4.634, 2.048], [-2.007, 1.158, 4.506], [-4.013, 4.634, 4.506], [-8.027, -2.317, 4.506], [-2.007, 8.11, 4.506], [-4.013, -2.317, 4.506], [-6.02, 1.158, 4.506], [-8.027, 4.634, 4.506], [-8.027, -4.634, 5.325], [-2.007, 5.793, 5.325], [-6.02, -1.158, 5.325], [-8.027, 2.317, 5.325], [-2.007, -1.158, 5.325], [-4.013, 2.317, 5.325], [-6.02, 5.793, 5.325], [-6.178, 5.785, 7.765], [-4.06, 2.355, 7.758], [-5.919, -1.132, 7.764], [-8.045, -4.641, 7.79], [-1.951, -1.119, 7.805], [-8.052, 2.252, 7.804], [-2.036, 5.771, 7.859], [-6.092, 3.476, 8.598], [-4.246, 6.965, 8.622], [-2.037, 3.411, 8.61], [-3.927, 0.09, 8.636], [-6.119, -3.391, 8.665], [-7.901, -0.094, 8.713], [-9.935, 3.524, 8.798], [-2.163, 7.834, 10.475], [-3.617, -2.977, 10.901], [-3.512, 0.729, 11.026], [-6.555, 3.512, 11.034], [-2.068, 2.868, 11.036], [-6.19, -2.712, 11.107], [-7.442, -0.471, 11.332], [-9.052, 3.608, 11.436], [-7.784, -4.484, 11.881], [-2.792, 5.098, 11.879], [-5.754, 1.303, 11.888], [-5.215, 5.314, 12.017], [-2.439, -1.219, 12.108], [-4.915, -0.857, 13.898], [-8.636, -2.298, 13.913], [-8.024, 1.646, 13.938], [-4.284, 3.133, 13.934], [-7.534, 5.626, 13.964], [-1.116, 0.64, 13.971], [-3.783, 7.056, 14.093], [-6.6, 3.448, 16.035], [-3.475, 0.943, 16.039], [-7.191, -0.5, 16.063], [-4.048, -3.0, 16.101], [-2.319, 8.924, 16.105], [-2.889, 4.934, 16.233], [-7.764, -4.488, 16.267], [-2.037, 2.774, 16.268], [-8.895, 3.783, 16.314], [-6.341, -2.656, 16.294], [-1.452, 6.768, 16.354], [-5.753, 1.302, 16.419], [-5.196, 5.269, 16.436], [-2.608, -1.183, 16.459], [-7.478, 5.61, 18.597], [-3.742, 7.101, 18.607], [-4.907, -0.848, 18.591], [-8.046, 1.644, 18.582], [-1.166, 0.651, 18.599], [-4.314, 3.111, 18.595], [-8.617, -2.332, 18.602], [-7.767, -4.486, 20.817], [-4.044, -2.997, 20.778], [-7.194, -0.511, 20.769], [-2.323, 8.918, 20.787], [-3.47, 0.967, 20.768], [-6.616, 3.45, 20.778], [-2.892, 4.945, 20.812], [-8.911, 3.785, 21.087], [-5.188, 5.277, 21.085], [-6.337, -2.662, 21.12], [-1.458, 6.769, 21.11], [-2.61, -1.181, 21.127], [-5.758, 1.301, 21.129], [-2.038, 2.788, 21.105], [-7.467, 5.615, 23.283], [-3.747, 7.107, 23.297], [-4.901, -0.849, 23.3], [-8.04, 1.638, 23.293], [-1.175, 0.641, 23.284], [-4.328, 3.13, 23.295], [-8.632, -2.322, 23.295]]}, "structure_relaxed_in_r2scan": {"lattice_angstrom": [[-2.007, 10.427, 0.0], [-8.027, -6.951, 0.0], [-3.283, -2.614, 41.919]], "species": ["Ga", "Ga", "Ga", "Ga", "Ga", "Ga", "Ga", "Ga", "Ga", "Ga", "Ga", "Ga", "Ga", "Ga", "La", "La", "La", "La", "La", "La", "La", "Ge", "Ge", "Ge", "Ge", "Ge", "Ge", "Ge", "Ge", "Ge", "Ge", "Ge", "Ge", "La", "Ge", "Ge", "Ge", "Ge", "Ge", "Ge", "Ge", "Ge", "Ge", "Ge", "Ge", "Ge", "Ge", "Ge", "Ge", "Ge", "Ge", "Ge", "Ge", "Ge", "Ge", "Ge", "Ge", "Ge", "Ge", "Ge", "Ge", "Ge", "Ge", "Ge", "Ge", "Ge", "Ge", "Ge", "Ge", "Ge", "Ge", "Ge", "Ge", "Ge", "Ge", "Ge", "Ge", "Ge", "Ge", "Ge", "Ge", "Ge", "Ge", "Ge", "Ge", "Ge", "Ge", "Ge", "Ge", "Ge", "Ge", "Ge", "Ge", "Ge", "Ge", "Ge", "Ge", "Ge", "Ge", "Ge", "Ge", "Ge", "Ge", "Ge", "Ge", "Ge", "Ge", "Ge", "Ge", "Ge", "Ge", "Ge", "Ge", "Ge", "Ge", "Ge", "Ge", "Ge", "La", "Ge", "Ge", "Ge", "Ge", "Ge", "Ge", "Ge", "Ge", "Ge", "Ge", "Ge", "Ge", "La", "La", "La", "La", "La", "La", "La", "Ga", "Ga", "Ga", "Ga", "Ga", "Ga", "Ga", "Ga", "Ga", "Ga", "Ga", "Ga", "Ga", "Ga", "La", "La", "La", "La", "La", "La", "La", "Ga", "Ga", "Ga", "Ga", "Ga", "Ga", "Ga", "Ga", "Ga", "Ga", "Ga", "Ga", "Ga", "Ga", "La", "La", "La", "La", "La", "La", "La"], "cartesian_positions_angstrom": [[-8.231, -3.376, -16.486], [-4.506, -1.861, -16.493], [-3.914, 2.087, -16.496], [-7.083, 4.58, -16.407], [-0.796, -0.387, -16.352], [-7.66, 0.631, -16.297], [-3.338, 6.031, -16.321], [-1.934, 7.887, -16.31], [-5.641, 6.406, -16.289], [-6.817, -1.536, -16.16], [-6.206, 2.444, -16.123], [-7.376, -5.53, -16.112], [-3.101, -0.056, -16.017], [-2.477, 3.875, -16.0], [-5.912, -3.605, -14.112], [-4.181, 8.141, -13.985], [-9.091, -1.151, -13.922], [-8.498, 2.729, -13.941], [-4.82, 4.219, -13.954], [-5.434, 0.323, -13.934], [-1.616, 1.704, -13.868], [-8.138, -3.427, -12.095], [-4.463, -1.849, -12.092], [-5.753, 6.246, -11.94], [-1.957, 7.939, -11.874], [-3.937, 2.118, -11.855], [-6.292, 2.689, -11.281], [-0.704, -0.249, -11.234], [-7.619, 0.483, -11.132], [-2.35, 3.847, -11.012], [-3.223, -0.076, -10.942], [-3.475, 6.187, -11.03], [-6.619, -1.91, -10.927], [-8.248, 4.944, -10.757], [-6.04, 3.361, -8.744], [-0.117, -0.086, -8.673], [-6.023, -3.336, -8.718], [-3.957, 6.826, -8.633], [-3.939, -0.035, -8.56], [-8.011, 0.067, -8.659], [-2.021, 3.501, -8.574], [-3.962, -2.372, -7.81], [-8.049, 4.582, -7.791], [-5.996, 1.116, -7.784], [-2.009, 8.07, -7.782], [-4.07, 4.555, -7.77], [-1.989, 1.18, -7.763], [-8.027, -2.266, -7.79], [-8.027, -2.317, -5.325], [-2.007, 8.11, -5.325], [-6.02, 1.158, -5.325], [-8.027, 4.634, -5.325], [-2.007, 1.158, -5.325], [-4.013, 4.634, -5.325], [-4.013, -2.317, -5.325], [-6.02, -1.158, -4.506], [-8.027, 2.317, -4.506], [-4.013, 2.317, -4.506], [-6.02, 5.793, -4.506], [-8.027, -4.634, -4.506], [-2.007, 5.793, -4.506], [-2.007, -1.158, -4.506], [-6.02, -1.158, -2.048], [-8.027, 2.317, -2.048], [-4.013, 2.317, -2.048], [-6.02, 5.793, -2.048], [-8.027, -4.634, -2.048], [-2.007, 5.793, -2.048], [-2.007, -1.158, -2.048], [-4.013, 0.0, -1.229], [-6.02, 3.476, -1.229], [-2.007, 3.476, -1.229], [-4.013, 6.951, -1.229], [-6.02, -3.476, -1.229], [-8.027, 0.0, -1.229], [-2.007, 10.427, -1.229], [-4.013, 0.0, 1.229], [-6.02, 3.476, 1.229], [-2.007, 3.476, 1.229], [-4.013, 6.951, 1.229], [-6.02, -3.476, 1.229], [-8.027, 0.0, 1.229], [0.0, 0.0, 1.229], [-2.007, 1.158, 2.048], [-4.013, 4.634, 2.048], [-8.027, -2.317, 2.048], [-2.007, 8.11, 2.048], [-4.013, -2.317, 2.048], [-6.02, 1.158, 2.048], [-8.027, 4.634, 2.048], [-2.007, 1.158, 4.506], [-4.013, 4.634, 4.506], [-8.027, -2.317, 4.506], [-2.007, 8.11, 4.506], [-4.013, -2.317, 4.506], [-6.02, 1.158, 4.506], [-8.027, 4.634, 4.506], [-8.027, -4.634, 5.325], [-2.007, 5.793, 5.325], [-6.02, -1.158, 5.325], [-8.027, 2.317, 5.325], [-2.007, -1.158, 5.325], [-4.013, 2.317, 5.325], [-6.02, 5.793, 5.325], [-6.146, 5.798, 7.779], [-4.031, 2.342, 7.754], [-5.898, -1.141, 7.768], [-8.018, -4.608, 7.787], [-1.944, -1.149, 7.811], [-8.015, 2.26, 7.786], [-2.004, 5.785, 7.826], [-6.056, 3.474, 8.579], [-4.177, 6.919, 8.648], [-2.022, 3.431, 8.582], [-3.905, 0.073, 8.629], [-6.088, -3.378, 8.709], [-7.877, -0.096, 8.661], [-9.911, 3.54, 8.727], [-2.127, 7.854, 10.444], [-3.641, -2.96, 10.837], [-3.512, 0.727, 11.017], [-6.578, 3.504, 10.996], [-2.131, 2.903, 11.003], [-6.241, -2.703, 11.169], [-7.5, -0.456, 11.265], [-9.13, 3.651, 11.313], [-7.877, -4.481, 11.852], [-2.843, 5.135, 11.846], [-5.794, 1.276, 11.848], [-5.276, 5.322, 12.001], [-2.432, -1.249, 12.082], [-4.955, -0.898, 13.826], [-8.67, -2.311, 13.847], [-8.101, 1.668, 13.859], [-4.316, 3.11, 13.854], [-7.596, 5.635, 13.908], [-1.138, 0.627, 13.951], [-3.836, 7.036, 14.059], [-6.629, 3.438, 15.958], [-3.514, 0.933, 16.003], [-7.22, -0.488, 16.0], [-4.09, -3.014, 16.091], [-2.356, 8.918, 16.145], [-2.922, 4.926, 16.239], [-7.797, -4.492, 16.303], [-2.074, 2.764, 16.214], [-8.926, 3.779, 16.284], [-6.389, -2.65, 16.286], [-1.487, 6.762, 16.326], [-5.789, 1.304, 16.424], [-5.235, 5.255, 16.41], [-2.655, -1.194, 16.446], [-7.513, 5.604, 18.573], [-3.778, 7.088, 18.594], [-4.942, -0.869, 18.568], [-8.082, 1.628, 18.561], [-1.209, 0.632, 18.558], [-4.351, 3.096, 18.566], [-8.66, -2.338, 18.571], [-7.788, -4.49, 21.111], [-4.055, -3.005, 21.083], [-7.208, -0.524, 21.061], [-2.331, 8.91, 21.109], [-3.485, 0.973, 21.074], [-6.64, 3.452, 21.069], [-2.908, 4.941, 21.112], [-8.95, 3.782, 20.758], [-5.217, 5.264, 20.777], [-6.366, -2.677, 20.784], [-1.489, 6.761, 20.759], [-2.636, -1.182, 20.795], [-5.793, 1.298, 20.815], [-2.064, 2.791, 20.746], [-7.494, 5.606, 23.284], [-3.767, 7.099, 23.309], [-4.92, -0.864, 23.306], [-8.056, 1.637, 23.307], [-1.203, 0.635, 23.27], [-4.346, 3.126, 23.31], [-8.661, -2.324, 23.31]]}}], "notes_on_the_results": {"notes": ["in 1 of its 2 cells the two crystals have mixed, so the interface isn't abrupt: the barrier there is that of the mixed layer found, and not of the contact's own crystal and face, and the interface energy includes the heat of that reaction, as far as this thin cell and short search let it go", "the search could add or remove atoms at the chemical potentials given, as if from a reservoir, and the interface energy includes what that gained; had the two crystals been their only source, with pure elements left over, the same cells would give 0.86 J/m², or less if those elements reacted in turn"]}, "run_times": ["structure search with the learned potential PET-MAD, 2 runs (78 to 180 atoms): 394 to 827 s each on 16 vCPUs (AMD EPYC).", "r²SCAN relaxation in our DFT code (78 atoms): 121 s on 16 vCPUs (AMD EPYC).", "r²SCAN single point in our DFT code (78 atoms): 226 s on 16 vCPUs (AMD EPYC).", "r²SCAN relaxation in our DFT code (180 atoms): 364 s on 60 vCPUs (AMD EPYC).", "r²SCAN single point in our DFT code (180 atoms): 215 s on 60 vCPUs (AMD EPYC)."]}